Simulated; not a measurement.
{"formula": "FeAuI4", "space_group": "I-4", "property": "effective masses", "method": {"name": "r²SCAN+U+rVV10 without spin–orbit coupling or phonons, as the bare bands' conductivity masses, averaged over each edge's carriers at 300 K", "program": "The DFT code and BoltzTraP2 26.3.1"}, "notes": ["A carrier's mass is the harmonic mean over directions.", "The distance to the next band is the least at one k-point, among the states within 0.1 eV of the edge.", "Spin–orbit coupling on its heavy atoms can change the masses markedly.", "Spin–orbit coupling splits a degenerate valence top, and can make the holes' density-of-states mass lighter.", "The moments are held in their order, which a real crystal may have lost at 300 K. Another order, even of nearly the same energy, can halve or double a heavy mass.", "These masses can depend strongly on the U, and with the same U two codes differed by a quarter in one of our tests. Real carriers in such a crystal may hop as small polarons, which are left out.", "The remaining notes are on the crystal's structure and ground state.", "In our tests on five chlorides and bromides, the gap in r²SCAN with a U was up to 1.5 eV too narrow.", "With spin–orbit coupling a gap in r²SCAN+U+rVV10 is usually too narrow, so it needn't be nearer the real one than the gap without.", "r²SCAN+U+rVV10 can choose the wrong magnetic order, or give one to a crystal that really has none."], "caution": "Some of these results are doubtful; see the notes after them.", "structure": {"cell": {"a": 6.129, "c": 11.67}, "sites": [["Fe", "2a", 0, 0, 0], ["Au", "2c", 0, 0.5, 0.25], ["I", "8g", 0.2287, 0.2643, 0.8784]], "relaxed_in": "r²SCAN+U+rVV10 (U = 2.5 eV on Fe)", "starting_structure": "a calculated one, made by putting other elements into a structure from the Materials Project or the Crystallography Open Database and relaxing it with the learned potential PET-OMat"}, "values": {"electron_mass_mₑ": 5.5, "electron_masses_by_direction_mₑ": {"in the ab plane": 3.9, "along c": 24}, "electron_density_of_states_mass_mₑ": 4.4, "effective_density_of_conduction_states_at_300_K_per_cm3": 2.3e+20, "distance_to_the_next_conduction_band_of_its_spin_eV": 0.03, "hole_mass_mₑ": 1.7, "hole_masses_by_direction_mₑ": {"in the ab plane": 1.5, "along c": 2.3}, "hole_density_of_states_mass_mₑ": 4.9, "effective_density_of_valence_states_at_300_K_per_cm3": 2.7e+20, "distance_to_the_next_valence_band_of_its_spin_eV": 0.0}, "ground_state": {"method": "r²SCAN+U+rVV10", "program": "dft", "energy_above_hull_meV_per_atom": 104, "magnetic_order": "antiferromagnetic"}, "notes_on_the_results": {"notes": ["Two bands of one spin meet at the valence top, to within 5 meV.", "The gap of these bands, 1.03 eV, is well under HSE06's, 1.78, but HSE06 can overstate the gaps of such compounds, so either may be the nearer.", "The magnetic cell is twice as large as the crystal's primitive cell. That folds the bands, so the next band can be the same one, brought from another wavevector."], "on_the_method": {"known_error": "We have no test on magnets or on bands as narrow as its electrons', whose masses depend strongly on the functional and the U, and whose real carriers often hop as small polarons."}}, "run_times": {"this_property": ["r²SCAN+U+rVV10 single point with band energies, 6 runs (12 atoms, 100 k-points, spin-polarised): from 37 s (bands at 28 k-points) to 3.4 min (bands at 320 k-points) on 16 vCPUs (Intel Xeon), summing to 9.9 min.", "BoltzTraP2, band interpolation and Boltzmann transport (12 atoms, 20 bands, 438 irreducible k-points): 14 s on 4 vCPUs (Intel Xeon).", "Together these used 2.7 vCPU-hours."]}}